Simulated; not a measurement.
{"formula": "Nb3P", "space_group": "P4_2/n", "property": "electron–phonon coupling and superconductivity", "method": {"name": "Harmonic phonons and their coupling to the electrons by linear response in PBEsol, without spin–orbit coupling, and then the isotropic Eliashberg equations, with an assumed μ* of 0.13, the conventional value (arXiv:cond-mat/9604124), which we take at the phonons' root mean square energy", "program": "dft", "known_error": "In our tests on 33 superconductors, which were without spin–orbit coupling, it missed the measured transition temperatures by a factor of about two on average, and 19 values of λ that are inferred from experiment by a factor of 1.4."}, "notes": ["The mesh of phonons stands for a supercell 14 Å wide. The electrons' smearing of 0.4 eV, with which the phonons were calculated, can hide a weak charge-density wave. For the sums over the Fermi surface, the phonons and their coupling were interpolated onto a much denser mesh.", "With an eighth of the points on the mesh for the Fermi surface, λ comes out within 1%, and the transition within 0.1 K. The full mesh's density of states is within 3% of the converged one. The phonons' own mesh wasn't refined. At q = (0.5, 0, 0), q = (0.5, 0, 0.5), q = (0.5, 0.5, 0) and q = (0.5, 0.5, 0.5) in the reciprocal axes of the cell that is given, where a distortion would double the primitive cell, the phonons are merely interpolated, so an instability there could be missed.", "Our own script gets the gap at 0 K, which is Δ and not 2Δ, from the isotropic transition by Mitrović's fit, the coherence length from that gap, and the penetration depth from λ and the plasma energy, as means over directions for a crystal without defects.", "It's in PBEsol since the DFT code's linear response in r²SCAN, as we've set it up, could have outlasted the time that we give a run."], "values": {"electron_phonon_coupling_lambda": 0.52, "lambda_by_the_element_that_moves": {"Nb": 0.46, "P": 0.07}, "three_lowest_branches_share_of_lambda_percent": 8, "most_strongly_coupled_share_of_the_zone_that_gives_half_of_lambda_percent": 49, "superconducting_temperature_K": 1.8, "superconducting_temperature_at_other_mu_star_K": {"0.10": 3.0, "0.16": 0.97}, "superconducting_temperature_anisotropic_K": 1.9, "superconducting_temperature_by_mcmillans_formula_K": 2.0, "superconducting_temperature_by_allen_and_dynes_formula_K": 2.1, "superconducting_gap_meV": 0.27, "gap_spread_percent": 19, "london_penetration_depth_nm": 120, "coherence_length_nm": 95, "sommerfeld_coefficient_with_phonon_enhancement_mJ_per_K2_per_mol_of_formula_units": 10, "states_of_both_spins_at_fermi_level_per_eV_per_atom": 0.7, "plasma_energy_eV": 2.0, "root_mean_square_fermi_speed_1e6_m_per_s": 0.19, "coupling_weighted_logarithmic_mean_phonon_energy_meV": 19, "coupling_weighted_root_mean_square_phonon_energy_meV": 23, "lambda_times_mean_square_phonon_energy_meV2": 270, "phonon_energy_below_which_half_of_lambda_lies_meV": 20, "highest_phonon_energy_meV": 49}, "measured": ["Measured: superconducting temperature 1.8 K (Ti3P type (tP32))."], "structure": {"origin_choice": 2, "cell": {"a": 10.14, "c": 5.115}, "sites": [["Nb", "8g", 0.0364, 0.5587, 0.2383], ["Nb", "8g", 0.1048, 0.2371, 0.0169], ["Nb", "8g", 0.1534, 0.664, 0.7239], ["P", "8g", 0.0431, 0.2255, 0.5211]], "relaxed_in": "r²SCAN", "starting_structure": "a calculated one from the Materials Project"}, "ground_state": {"method": "r²SCAN", "program": "dft", "energy_above_hull_meV_per_atom": 0, "magnetic_order": "none"}, "notes_on_the_results": {"notes": ["The values aren't for the structure given, but for the one to which it relaxes again in PBEsol, where its volume is 2.5% smaller.", "The anisotropic transition temperature is from equations that let the gap vary over the Fermi surface, and follow the density of states away from the Fermi level. At a quarter of that temperature, the middle 90% of the states at the Fermi level have gaps of 0.25 to 0.31 meV, a spread of 19% of their mean."]}, "run_times": {"this_property": ["PBEsol single point (32 atoms, 24 k-points): 14 s on 4 vCPUs (AMD EPYC).", "PBEsol single point (32 atoms, 180 k-points): 14 s on 16 vCPUs (AMD EPYC).", "PBEsol relaxation (32 atoms, 72 k-points, 7 steps): 23 s on 16 vCPUs (AMD EPYC).", "PBEsol DFPT electron–phonon coupling with its ground state, Boltzmann resistivity and Eliashberg equations (32 atoms, 32 k-points, 4-point q-mesh, 864-point fine k- and q-mesh): 2.7 h on 60 vCPUs (Intel Xeon).", "Together these used 164 vCPU-hours."]}}